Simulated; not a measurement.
{"material": "amorphous As₃₉Ge₂₆S₃₅", "family": "infrared chalcogenide glasses", "design": {"base": "As", "second": "S", "second_percent": 35, "third": "Ge", "third_percent": 26, "fourth": null, "fourth_percent": 0}, "nominal_atomic_percent": {"As": 39.0, "Ge": 26.0, "S": 35.0}, "method": "One cell of this glass, which learned potentials quenched from the melt and DFT then relaxed. One cell's values scatter about the glass's. The melts were cooled under a load, which was chosen to bring six trial glasses near their measured densities. So fast a quench leaves more disorder than a real glass has, and the composition may really crystallise or unmix. VASP then calculated the cells in r²SCAN+rVV10 at one k-point, without spin. A cell counts as relaxed if no force is over 0.15 eV/Å. A learned potential proposes how the ions follow a strain or a field, and directions in which it slides are pinned. That can leave one cell's modulus a fifth too high. The moduli are Voigt's averages, an upper bound. Neighbours are counted within 0.4 Å of the sum of their covalent radii but not across four-membered rings, and their means are over the atoms. The mean bond length averages each kind of bond's median. The formation energy is from the elements' crystals and molecules, whose runs had their own cutoff and k-meshes, with no correction. The electrons' responses are plain r²SCAN's. The spectrum is of independent electrons on a finer mesh, with the empty bands raised by HSE06's shift. Tauc's line is fitted where α is 100,000 to 400,000 per cm. The index is at 1550 nm, from that spectrum alone. The index leaves out the defects' absorption, below the Tauc gap or under 0.25 eV in r²SCAN. A nearly gapless cell's index can be a fifth from the others'.", "check_against_measurements": {"summary": "Against measurements on chalcogenide films and glasses, this method's mean error, and its root-mean-square error in a change, were: density 3% low and 4% (32 cases, and 1 with no value); Young's modulus 14% low and 20% (32 cases); index 7% high and 11% (18 cases); dielectric constant κ 4% high and 24% (8 cases, and 2 with no value); Tauc gap 22% low and 29% (27 cases). Over amorphous materials of all sorts, they were 1% high and 2% for 50 bond lengths, and 1% high and 13% for 53 coordination numbers. Between like materials the Tauc gap did no better than predicting no change. There were too few cases to judge dielectric constant κ. No formation energy or thermal conductivity was compared.", "properties": {"density": {"bar": "met", "least_change_taken_as_resolved": "10%"}, "Young's modulus": {"bar": "missed, with an error in a change of 20%, against a bar of 13% and 44% for predicting no change", "least_change_taken_as_resolved": "22%"}, "refractive index": {"bar": "missed, with an error in a change of 11%, against a bar of 3.5% and 22% for predicting no change", "least_change_taken_as_resolved": "13%"}, "mean bond length": {"bar": "missed, with an error in a change of 2.7% among films, against a bar of 2% and 22% for predicting no change", "least_change_taken_as_resolved": "4%"}, "mean coordination number": {"bar": "missed, with an error in a change of 13% (15% among films), against a bar of 10% and 69% for predicting no change", "least_change_taken_as_resolved": "17%"}}, "failed": {"Tauc gap, between like materials": "an error in a change of 29%, against a bar of 9% and 24% for predicting no change"}}, "atoms_in_the_cell": {"As": 40, "Ge": 27, "S": 36}, "density_g_per_cm3": 3.743, "youngs_modulus_gpa": 25.818, "mean_coordination": 2.913, "mean_bond_length_angstrom": 2.375, "formation_energy_ev_per_atom": -0.077, "static_dielectric_constant": 11.01, "refractive_index": 2.917, "tauc_gap_ev": 1.253, "bulk_modulus_gpa": 19.929, "shear_modulus_gpa": 10.053, "electronic_dielectric_constant": 8.156, "hse06_gap_between_levels_at_gamma_ev": 1.064, "failures": [], "structure_from_the_learned_potential": {"cubic_cell_side_angstrom": 13.782, "positions_angstrom": {"As": [[1.305, 1.585, 1.46], [9.115, 4.851, 2.148], [5.554, 2.529, 7.257], [11.953, 13.557, 2.032], [0.988, 13.247, 7.095], [10.979, 9.7, 4.747], [7.665, 13.278, 11.479], [6.738, 8.853, 11.935], [4.622, 13.178, 0.971], [10.579, 11.475, 1.758], [13.305, 12.548, 3.847], [12.492, 10.402, 2.931], [7.614, 1.159, 7.472], [12.983, 12.157, 8.409], [0.25, 2.588, 5.038], [12.948, 1.023, 6.645], [11.487, 13.239, 5.369], [12.217, 6.897, 7.708], [10.45, 8.623, 10.435], [2.273, 1.245, 8.264], [6.497, 8.201, 0.556], [3.72, 12.058, 11.514], [4.452, 10.984, 13.644], [8.926, 10.01, 11.808], [7.919, 11.348, 9.959], [2.203, 13.26, 0.76], [3.601, 0.419, 12.753], [1.795, 1.1, 3.882], [12.222, 9.236, 6.906], [7.406, 6.645, 11.115], [4.268, 0.433, 7.011], [5.705, 5.432, 12.523], [1.676, 8.027, 1.918], [0.367, 10.521, 9.783], [0.294, 11.254, 0.017], [11.082, 1.293, 3.741], [8.207, 3.328, 4.466], [2.221, 2.982, 6.476], [6.947, 10.392, 1.644], [8.647, 1.221, 3.255]], "Ge": [[8.552, 6.838, 0.774], [6.601, 0.73, 9.682], [3.61, 2.606, 3.194], [12.435, 13.486, 10.361], [2.016, 6.908, 12.245], [3.99, 8.3, 7.036], [11.507, 5.225, 1.525], [6.64, 3.245, 11.992], [8.912, 3.135, 6.818], [12.679, 2.056, 13.723], [10.31, 5.725, 6.585], [9.429, 1.228, 11.45], [7.04, 9.563, 6.054], [3.593, 5.391, 11.167], [10.865, 7.571, 3.626], [8.822, 10.488, 3.342], [2.294, 9.872, 0.318], [4.52, 8.592, 3.735], [0.277, 4.468, 10.893], [5.916, 2.829, 4.887], [1.27, 11.957, 11.587], [10.178, 9.688, 8.237], [8.708, 2.59, 1.126], [3.058, 6.084, 8.804], [12.169, 10.19, 11.179], [12.21, 6.402, 13.158], [1.191, 4.746, 7.77]], "S": [[8.463, 5.135, 7.736], [3.012, 3.052, 1.111], [5.062, 10.595, 2.904], [2.828, 8.72, 5.167], [11.117, 1.466, 10.002], [0.122, 6.187, 6.399], [8.593, 3.239, 10.918], [2.693, 8.966, 12.067], [2.261, 3.567, 11.432], [5.219, 13.041, 8.691], [10.176, 1.364, 13.613], [0.376, 6.694, 10.726], [9.144, 6.163, 12.49], [4.557, 4.416, 4.069], [11.317, 12.212, 11.812], [3.761, 7.16, 2.174], [9.623, 11.837, 8.553], [9.268, 6.496, 4.726], [5.303, 10.059, 7.356], [12.536, 6.182, 3.328], [6.72, 2.132, 0.166], [12.36, 4.135, 12.291], [12.862, 9.372, 13.114], [8.413, 8.499, 7.499], [7.757, 11.455, 5.151], [2.533, 8.268, 8.691], [4.76, 6.211, 7.319], [5.332, 1.177, 3.497], [0.595, 0.324, 11.278], [11.075, 3.604, 6.382], [12.46, 3.255, 1.873], [5.223, 2.265, 10.576], [6.423, 7.855, 4.639], [13.341, 3.75, 8.959], [10.2, 8.214, 1.531], [1.001, 6.394, 0.435]]}}, "structure_relaxed_by_dft": {"cubic_cell_side_angstrom": 13.945, "positions_angstrom": {"As": [[1.205, 1.454, 1.665], [9.195, 4.982, 2.084], [5.506, 2.575, 7.363], [11.806, 13.735, 2.238], [0.913, 13.464, 7.196], [11.28, 9.739, 4.806], [7.756, 13.411, 11.507], [6.89, 8.949, 12.021], [4.684, 13.372, 0.995], [10.663, 11.546, 1.865], [13.357, 12.769, 3.918], [12.719, 10.565, 2.971], [7.606, 1.234, 7.546], [13.112, 12.31, 8.522], [0.185, 2.613, 5.178], [12.998, 1.055, 6.783], [11.56, 13.371, 5.528], [12.32, 6.943, 7.843], [10.609, 8.764, 10.524], [2.252, 1.256, 8.406], [6.701, 8.379, 0.48], [3.681, 12.424, 11.656], [4.579, 11.25, 13.656], [9.065, 10.155, 11.849], [8.062, 11.48, 9.973], [2.254, 13.331, 0.954], [3.467, 0.506, 13.057], [1.758, 1.076, 4.069], [12.479, 9.284, 7.047], [7.586, 6.759, 11.176], [4.244, 0.446, 7.108], [5.824, 5.537, 12.527], [1.993, 8.229, 1.844], [0.376, 10.709, 9.911], [0.322, 11.342, 0.004], [11.018, 1.356, 3.943], [8.186, 3.448, 4.552], [2.169, 2.989, 6.609], [7.138, 10.592, 1.572], [8.591, 1.327, 3.323]], "Ge": [[8.746, 6.996, 0.72], [6.624, 0.714, 9.76], [3.509, 2.65, 3.315], [12.546, 13.65, 10.484], [2.172, 7.093, 12.307], [4.058, 8.418, 7.019], [11.617, 5.112, 1.473], [6.696, 3.28, 12.113], [8.88, 3.242, 6.917], [12.609, 1.501, 0.268], [10.375, 5.808, 6.688], [9.504, 1.219, 11.596], [7.188, 9.664, 6.121], [3.719, 5.565, 11.182], [11.143, 7.583, 3.633], [8.937, 10.237, 3.397], [2.451, 10.073, 0.162], [4.757, 8.742, 3.73], [0.433, 4.564, 11.069], [5.871, 2.933, 4.973], [1.234, 12.171, 11.745], [10.368, 9.803, 8.28], [8.743, 2.668, 1.145], [3.069, 6.223, 8.825], [12.349, 10.325, 11.3], [12.38, 6.248, 13.263], [1.167, 4.811, 7.889]], "S": [[8.402, 5.295, 7.705], [2.754, 3.056, 1.252], [5.22, 10.736, 2.832], [2.987, 8.843, 5.098], [11.223, 1.495, 10.197], [13.907, 6.122, 6.466], [8.665, 3.235, 11.057], [2.821, 9.162, 12.053], [2.474, 3.693, 11.448], [5.25, 13.183, 8.763], [10.071, 1.219, 13.824], [0.479, 6.794, 10.829], [9.279, 6.22, 12.6], [4.403, 4.484, 4.207], [11.471, 12.342, 11.955], [4.05, 7.309, 2.134], [9.803, 11.965, 8.614], [9.506, 6.498, 4.699], [5.418, 10.128, 7.422], [12.759, 6.13, 3.195], [6.724, 2.275, 0.181], [13.019, 4.098, 12.747], [13.085, 9.493, 13.221], [8.564, 8.608, 7.603], [7.948, 11.481, 5.147], [2.489, 8.392, 8.598], [4.784, 6.323, 7.332], [5.299, 1.283, 3.557], [0.53, 0.365, 11.413], [11.087, 3.64, 6.651], [12.346, 3.051, 1.992], [5.25, 2.181, 10.799], [6.603, 7.943, 4.715], [13.539, 3.832, 9.176], [10.465, 8.262, 1.533], [1.273, 6.64, 0.403]]}}, "run_times": ["melt and quench on a learned NEP in LAMMPS, and an anneal on PET-MAD-S 1.6, 6 runs (97 to 103 atoms): 1,033 to 1,177 s each on 4 vCPUs (AMD EPYC, Intel Xeon).", "r²SCAN+rVV10 relaxation in VASP, 6 runs (97 to 103 atoms): 274 to 650 s each on 16 vCPUs (AMD EPYC).", "r²SCAN response to a field in VASP, 4 runs (97 to 103 atoms): 1,177 to 3,055 s each on 16 vCPUs (AMD EPYC, Intel Xeon).", "r²SCAN+rVV10 force constants in VASP, 4 runs (97 to 103 atoms): 517 to 729 s each on 16 vCPUs (AMD EPYC).", "r²SCAN+rVV10 elastic constants in VASP, 6 runs (97 to 103 atoms): 800 to 1,132 s each on 16 vCPUs (AMD EPYC, Intel Xeon).", "HSE06 levels in VASP, 4 runs (97 to 103 atoms): 124 to 199 s each on 16 vCPUs (AMD EPYC, Intel Xeon).", "r²SCAN optical spectrum in VASP, 4 runs (97 to 103 atoms): 320 to 938 s each on 16 vCPUs (AMD EPYC, Intel Xeon)."]}